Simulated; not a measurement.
{"formula": "Ru2RhGa3", "space_group": "P4/mmm", "property": "optical response and colour of a metal", "method": {"name": "r²SCAN", "program": "dft", "known_error": "In our tests on 21 metals, its reflectance near 633 nm missed the measured one by 4 percentage points in the median, but by 19 to 28 in copper, TiN and AuAl₂, and in an earlier test by 38 in VN."}, "notes": ["The spectrum is that of independent particles, without local fields or spin–orbit coupling. The free electrons' damping isn't calculated, but taken as 0.1 eV. The transitions between bands are smeared by 0.1 eV, and their lifetimes, which would smooth peaks and dips, are left out.", "A reflectance is a flat surface's at normal incidence, and the colour is that of its mirror reflection in daylight. They and ε are means over polarisations. The film is free-standing and has that mean ε, and the sunlight is AM1.5G. The sphere is far smaller than the wavelength, and a value for a range is a mean over photon energy. The dip is the lowest clear local minimum from 390 to 750 nm, and its place is only rough.", "The lowest plasmon is taken as the first energy at which ε₁ rises through zero with an ε₂ under 2, or under 5 if that zero is sharp. The strongest peak of energy loss can lie far higher. Over 8 eV ε₁ often grazes zero, so the plasmon can be many eV wide, and another zero could have counted. Its energy hasn't been tested against measurement."], "caution": "The crystal's structure or ground state is in some doubt; see the notes after the results.", "structure": {"cell": {"a": 2.997, "c": 8.999}, "sites": [["Ru", "2g", 0, 0, 0.3329], ["Rh", "1a", 0, 0, 0], ["Ga", "1d", 0.5, 0.5, 0.5], ["Ga", "2h", 0.5, 0.5, 0.1706]], "relaxed_in": "r²SCAN", "starting_structure": "a calculated one from the Alexandria database"}, "values": {"unscreened_plasma_energy_of_free_electrons_eV": 6.0, "least_unscreened_plasma_energy_over_polarisations_eV": 5.23, "polarisation_of_plasmon_and_onset": "across c", "lowest_plasmon_eV": 19.7, "interband_onset_eV": null, "reflectance_percent": {"450 nm": 42, "550 nm": 40, "633 nm": 38, "650 nm": 38}, "permittivity_at_633_nm": {"ε1": 2.4, "ε2": 9.6}, "dip_in_reflectance": {"wavelength_nm": 620, "reflectance_percent": 37}, "interband_ε2": {"0.5 eV": 44, "0.75 eV": 22, "1 eV": 13, "1.25 eV": 10, "1.5 eV": 9.0, "2 eV": 9.4, "3 eV": 13, "5 eV": 5.6}, "colour_CIELAB": {"L*": 69, "a*": -1, "b*": -3, "C*": 3}, "sunlight_absorbed_by_an_opaque_piece_percent": 42, "daylight_through_a_10_nm_film_percent": 37, "width_of_hyperbolic_range_eV": 0.0, "absorption_of_a_small_sphere_in_water_um2_per_um3": {"400 to 700 nm": 16, "700 to 1350 nm": 9.7}, "mean_interband_ε2_from_800_to_2500_nm": 16}, "ground_state": {"method": "r²SCAN", "program": "dft", "energy_above_hull_meV_per_atom": 9, "magnetic_order": "none"}, "notes_on_the_results": {"notes": ["The free electrons' plasma energy is 6.00 eV (6.3 across c and 5.2 along c). The plasmon is given for light polarised across c, where the crystal conducts best. That polarisation's ε₁ first rises through zero at 1.84 eV, but with an ε₂ of 9.8 that is too damped to count as a plasmon. The lowest zero that is sharp, or has little loss, is the plasmon at 19.70 eV.", "Up to 8 eV, the mean ε₂ of the transitions between bands has local peaks of 14 at 2.9 eV and 11 at 7.2 eV. For light polarised across c, the ε₂ of the transitions between bands is already over 1 at 0.3 eV, the lowest energy that is looked at, so no onset is given. A clear window, in which it stays under 1 just above the plasmon, is looked for only where the plasmon lies under 5 eV.", "At 633 nm, depending on the polarisation, it reflects 39% across c and 34% along c, a contrast of 5 points.", "Between 0.5 and 5 eV, a small sphere of it in water absorbs with its most prominent peak at 4.92 eV, where its cross-section for each volume is 59 μm² per μm³ and ε is 0.27 + 5.8i for the polarisation that absorbs most. The sphere's plasmon needs ε₁ near −3.5 and a small ε₂.", "From 4.12 eV to 4.83 eV, ε₁ is negative for one polarisation and positive for another, and that is the widest of several such stretches. But to count as hyperbolic it has to be larger in size than ε₂ in both, and no such range is 0.05 eV wide. Within that stretch it comes nearest at 4.40 eV, where ε is 1.1 + 7.9i across c and −1.5 + 8.5i along c.", "The remaining notes are on the crystal's structure and ground state.", "Another structure of this formula, one built by analogy with a form of LiRu₂Ga₃, in space group Cmmm, lies 8 meV per atom below the crystal."]}, "run_times": {"this_property": ["r²SCAN single point with independent-particle optics (6 atoms, 726 k-points, 363-point k-mesh for the optics, 86 bands, k·p interpolation between the k-points): 48 s on 4 vCPUs (Intel Xeon)."]}}